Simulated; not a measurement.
{"material": "amorphous SiO₂/largely crystalline HfO₂ with an oxide layer of 75% La and 25% Li", "family": "dipole layers between amorphous silica and largely crystalline hafnia", "design": {"dopant": "La", "codopant": "Li", "share": 25}, "added_cations_1e14_per_cm2": {"La": 5.44, "Li": 1.81}, "method": "Learned potentials made this structure. NEP89 quenched the two films, and PET-MAD relaxed them, and then, with every mass set to 25 u, melted the middle of the stack at 5000 K, held it at 3200 K for 4.5 ps, cooled it to 1400 K in 9 ps and then to 100 K, and relaxed it. r²SCAN at 500 eV (PAW, Γ point, dipole correction) then relaxed it for up to 12 steps, towards 0.12 eV/Å. Atoms tagged 0 stayed where the potentials put them, and those tagged 2 moved as one body. The undoped stacks' and crystalline oxides' values were calculated beforehand in the DFT code, with the same PAW files. A threshold shift is the vacuum step of a blank, which is the same stack with a layer of HfO₂, less this stack's.", "check_against_measurements": "This method missed its check: for six elements, differences between mean shifts were 0.32 V off, where 0.25 was allowed and predicting no change gives 0.44. That supports a large change's direction, and not its size. The other quantities are unchecked. No measured shift was compared for Li.", "limits": "There is no silicon channel, gate metal or fixed charge, and the layer was put at the interface by hand. The potentials have no explicit long-range electrostatics. PET-MAD's energies favour large dipoles more than r²SCAN's do, so it probably exaggerates differences between layers. The slab's free faces can set its gap. The melt's height is fixed by an assumed volume for each oxide, which the added thickness mostly repeats.", "note": "This is one small glass. Its step scatters from glass to glass by 0.6 to 1.2 V, depending on the layer, so only the mean of many is a prediction. A state's shares are as the DFT code divides it among the atoms, and another division would give other shares.", "zero_of_the_shifts": "The blank only adds HfO₂ to HfO₂, which should shift nothing, yet its vacuum step lies 0.26 ± 0.05 V from that of the stack with no layer, for an unknown cause. So the zero of these shifts is unsure by about that much, and those from the blank were mostly more negative than the measured ones.", "threshold_shift_of_all_cells_V": {"mean": -0.738, "standard_error": 0.068, "cells": 127, "mean_from_the_stack_with_no_layer": -0.471}, "r2SCAN": {"vacuum_step_hafnia_less_silica_eV": -1.653, "slab_gap_eV": 4.388, "highest_filled_state_shares": {"Si": 0.04, "O": 0.95, "Hf": 0.0, "La": 0.02, "Li": 0.0}, "lowest_empty_state_shares": {"Si": 0.0, "O": 0.39, "Hf": 0.54, "La": 0.05, "Li": 0.01}, "threshold_shift_V": 0.027, "largest_force_left_eV_per_angstrom": 0.101, "dopants": {"La": {"effective_coordination_number": 5.39, "oxygen_bond_angstrom": 2.434, "share_of_its_oxygens_on_Si": 0.6, "share_of_its_oxygens_on_Hf": 0.52}, "Li": {"effective_coordination_number": 3.63, "oxygen_bond_angstrom": 1.962, "share_of_its_oxygens_on_Si": 0.0, "share_of_its_oxygens_on_Hf": 1.0}}, "Si_O_Si_bridges": 41, "oxygens_on_one_Si": 14, "O_O_bonds": 0}, "structure_from_the_learned_potentials": {"cell_angstrom": [10.5, 10.5, 29.0], "elements": "Si Si O O Si O O Si O Si Si Si O O O O Si Si O O O O Si O O O O O Si O Si O O O O O Si O Si O Si O O O O O O O O O Si O Si Si Si Si O Si O O O O O Si Si O O O O O O Si O O O O O O Hf O O O O O Hf O O Hf O Hf O O Hf O O O Hf Hf O Hf Hf O O Hf O O O O Hf Hf O Hf Hf Hf O O O O Hf O O O O O O O Hf O Hf Hf O O Hf O O O O Hf Hf Hf O Hf O O O La O O O La O O O La La O O Li La La O Li", "tags": "100111101110010111010010101001011010100111000111111010001110000100111010112212212112222221111121121222211212222121211112221111112122212121211122111111111111111111", "positions_angstrom": [[7.362, 7.437, 13.315], [10.06, 7.42, 6.328], [2.42, 7.739, 7.466], [3.587, 8.187, 9.808], [9.116, 9.803, 13.386], [0.777, 3.437, 9.588], [5.692, 5.898, 9.543], [6.4, 3.985, 6.874], [6.325, 3.446, 10.303], [1.868, 4.447, 13.66], [8.371, 1.92, 11.986], [7.18, 6.887, 6.022], [9.618, 8.591, 7.38], [1.605, 3.554, 12.292], [2.889, 2.609, 8.391], [0.618, 9.6, 9.861], [0.414, 3.65, 11.152], [6.855, 4.81, 9.525], [6.654, 5.325, 5.932], [10.449, 5.184, 11.387], [2.307, 5.9, 5.671], [6.117, 7.909, 5.291], [4.985, 3.4, 11.217], [0.992, 3.598, 6.865], [3.878, 4.082, 10.154], [8.722, 7.001, 5.462], [9.68, 7.512, 10.467], [6.251, 1.048, 8.438], [8.091, 9.01, 7.745], [7.268, 7.016, 14.888], [3.432, 8.661, 8.317], [2.582, 0.683, 10.581], [2.707, 3.55, 14.758], [0.709, 1.144, 8.312], [9.75, 2.575, 11.458], [4.889, 4.062, 7.444], [9.186, 6.156, 11.191], [2.571, 5.163, 8.145], [4.986, 8.916, 5.916], [1.571, 7.685, 11.63], [1.666, 0.182, 9.294], [7.723, 9.009, 13.146], [0.806, 8.001, 5.424], [0.138, 6.085, 7.089], [6.625, 2.439, 6.293], [5.307, 10.298, 10.501], [7.649, 1.037, 10.822], [5.983, 7.018, 12.615], [8.792, 0.859, 13.197], [8.122, 5.369, 10.345], [3.596, 9.773, 14.278], [2.778, 10.134, 8.309], [0.351, 8.51, 10.995], [1.266, 2.675, 8.2], [3.678, 4.028, 8.511], [6.469, 0.862, 6.814], [4.549, 8.571, 14.803], [4.028, 0.421, 11.316], [7.43, 2.906, 12.797], [7.447, 4.266, 8.074], [7.717, 10.283, 6.758], [4.834, 8.659, 7.522], [3.55, 8.438, 5.23], [6.714, 0.227, 9.769], [1.484, 5.181, 6.919], [7.299, 7.582, 7.508], [2.787, 5.807, 13.426], [7.658, 9.495, 9.245], [9.757, 9.472, 14.82], [5.354, 0.035, 5.889], [3.767, 9.992, 12.64], [2.321, 7.546, 5.852], [0.48, 5.087, 14.229], [7.748, 5.732, 17.794], [3.607, 4.384, 23.719], [6.052, 7.879, 23.767], [7.0, 9.658, 18.38], [6.372, 6.127, 21.955], [7.489, 0.879, 22.235], [2.39, 5.885, 18.069], [3.651, 6.124, 21.759], [10.428, 2.634, 19.103], [4.66, 7.883, 19.13], [8.906, 9.626, 21.758], [7.49, 4.378, 22.241], [8.86, 7.879, 23.716], [3.606, 0.88, 23.71], [2.24, 7.876, 22.237], [6.047, 0.874, 23.76], [1.003, 7.348, 18.367], [4.418, 10.255, 17.796], [7.476, 2.651, 17.936], [8.713, 9.621, 19.392], [7.785, 4.443, 20.149], [8.854, 0.881, 23.711], [6.624, 0.303, 15.94], [0.547, 9.758, 16.368], [10.154, 6.126, 23.344], [0.348, 7.574, 16.47], [2.241, 4.378, 22.241], [4.905, 9.624, 23.338], [6.371, 2.629, 21.953], [1.126, 9.627, 21.957], [6.169, 4.386, 17.438], [5.029, 2.57, 16.708], [6.051, 4.374, 23.77], [9.735, 10.355, 17.809], [8.899, 2.632, 21.759], [4.903, 6.125, 23.346], [2.237, 0.879, 22.239], [3.65, 2.635, 21.76], [8.596, 6.247, 19.58], [7.492, 7.876, 22.24], [3.749, 2.635, 19.689], [1.122, 6.126, 21.95], [0.04, 3.864, 16.734], [7.529, 7.884, 20.147], [5.131, 5.95, 16.735], [8.583, 2.681, 19.633], [8.858, 4.384, 23.716], [3.654, 9.624, 21.754], [1.12, 2.627, 21.949], [2.645, 0.87, 20.062], [2.288, 7.764, 20.059], [2.671, 2.831, 17.945], [1.842, 9.204, 17.941], [1.104, 4.099, 18.37], [3.938, 0.767, 14.867], [10.153, 9.626, 23.346], [3.748, 6.1, 19.562], [0.802, 7.874, 23.766], [0.796, 0.879, 23.768], [4.902, 2.627, 23.345], [2.441, 4.348, 20.152], [0.801, 4.375, 23.767], [9.876, 7.978, 19.353], [3.61, 7.878, 23.709], [3.265, 9.581, 19.295], [10.152, 2.627, 23.343], [2.997, 2.105, 16.07], [5.355, 1.612, 19.532], [6.132, 0.975, 17.781], [6.376, 9.625, 21.947], [8.9, 6.129, 21.758], [1.284, 1.107, 16.229], [4.117, 6.558, 11.089], [10.241, 9.258, 12.341], [2.08, 9.348, 14.746], [4.908, 4.472, 19.148], [9.068, 5.209, 15.679], [4.956, 4.34, 12.504], [6.884, 4.158, 15.499], [8.677, 6.578, 12.718], [5.845, 8.328, 16.697], [6.235, 1.941, 14.486], [7.963, 0.872, 20.137], [4.591, 1.904, 11.756], [6.024, 8.873, 19.912], [5.092, 5.646, 14.413], [1.027, 7.44, 13.856], [10.406, 5.607, 18.992], [10.315, 1.881, 17.243]]}, "structure_after_r2SCAN": {"cell_angstrom": [10.5, 10.5, 29.0], "elements": "Si Si O O Si O O Si O Si Si Si O O O O Si Si O O O O Si O O O O O Si O Si O O O O O Si O Si O Si O O O O O O O O O Si O Si Si Si Si O Si O O O O O Si Si O O O O O O Si O O O O O O Hf O O O O O Hf O O Hf O Hf O O Hf O O O Hf Hf O Hf Hf O O Hf O O O O Hf Hf O Hf Hf Hf O O O O Hf O O O O O O O Hf O Hf Hf O O Hf O O O O Hf Hf Hf O Hf O O O La O O O La O O O La La O O Li La La O Li", "tags": "100111101110010111010010101001011010100111000111111010001110000100111010112212212112222221111121121222211212222121211112221111112122212121211122111111111111111111", "positions_angstrom": [[7.279, 7.401, 13.212], [10.06, 7.42, 6.328], [2.42, 7.739, 7.466], [3.571, 8.22, 9.817], [9.027, 9.731, 13.255], [0.756, 3.47, 9.538], [5.604, 5.828, 9.471], [6.4, 3.985, 6.874], [6.252, 3.394, 10.274], [1.828, 4.404, 13.556], [8.397, 1.892, 11.951], [7.18, 6.887, 6.022], [9.618, 8.591, 7.38], [1.602, 3.512, 12.193], [2.889, 2.609, 8.391], [0.588, 9.538, 9.762], [0.385, 3.612, 11.097], [6.788, 4.765, 9.512], [6.654, 5.325, 5.932], [10.371, 5.125, 11.353], [2.307, 5.9, 5.671], [6.117, 7.909, 5.291], [4.922, 3.338, 11.2], [0.992, 3.598, 6.865], [3.819, 4.044, 10.168], [8.722, 7.001, 5.462], [9.612, 7.433, 10.353], [6.251, 1.048, 8.438], [8.091, 9.01, 7.745], [7.174, 6.995, 14.786], [3.432, 8.661, 8.317], [2.531, 0.65, 10.566], [2.68, 3.519, 14.644], [0.709, 1.144, 8.312], [9.783, 2.474, 11.374], [4.889, 4.062, 7.444], [9.126, 6.111, 11.143], [2.571, 5.163, 8.145], [4.986, 8.916, 5.916], [1.487, 7.61, 11.516], [1.634, 0.151, 9.27], [7.613, 8.974, 12.991], [0.806, 8.001, 5.424], [0.138, 6.085, 7.089], [6.625, 2.439, 6.293], [5.286, 10.264, 10.444], [7.601, 1.036, 10.819], [5.926, 6.936, 12.501], [8.769, 0.803, 13.14], [8.009, 5.323, 10.383], [3.513, 9.658, 14.156], [2.778, 10.134, 8.309], [0.28, 8.442, 10.877], [1.266, 2.675, 8.2], [3.678, 4.028, 8.511], [6.469, 0.862, 6.814], [4.424, 8.429, 14.697], [3.989, 0.343, 11.256], [7.539, 2.947, 12.769], [7.447, 4.266, 8.074], [7.717, 10.283, 6.758], [4.834, 8.659, 7.522], [3.55, 8.438, 5.23], [6.701, 0.212, 9.756], [1.484, 5.181, 6.919], [7.299, 7.582, 7.508], [2.716, 5.773, 13.308], [7.663, 9.492, 9.244], [9.664, 9.323, 14.669], [5.354, 0.035, 5.889], [3.744, 9.862, 12.532], [2.321, 7.546, 5.852], [0.428, 5.008, 14.111], [7.678, 5.656, 17.577], [3.528, 4.302, 23.485], [5.974, 7.797, 23.533], [6.924, 9.601, 18.173], [6.293, 6.045, 21.721], [7.41, 0.797, 22.001], [2.305, 5.794, 17.821], [3.572, 6.042, 21.525], [10.354, 2.56, 18.904], [4.58, 7.817, 18.935], [8.827, 9.544, 21.524], [7.411, 4.296, 22.007], [8.781, 7.797, 23.482], [3.527, 0.798, 23.476], [2.162, 7.794, 22.003], [5.969, 0.792, 23.526], [0.922, 7.262, 18.145], [4.328, 10.183, 17.586], [7.403, 2.572, 17.718], [8.636, 9.55, 19.177], [7.704, 4.361, 19.916], [8.775, 0.799, 23.477], [6.539, 0.287, 15.716], [0.47, 9.707, 16.186], [10.075, 6.044, 23.11], [0.292, 7.493, 16.26], [2.162, 4.296, 22.007], [4.827, 9.542, 23.104], [6.292, 2.547, 21.719], [1.047, 9.545, 21.723], [6.09, 4.312, 17.296], [4.931, 2.499, 16.54], [5.972, 4.292, 23.536], [9.648, 10.314, 17.615], [8.821, 2.55, 21.525], [4.824, 6.043, 23.112], [2.159, 0.797, 22.005], [3.572, 2.553, 21.526], [8.531, 6.171, 19.357], [7.413, 7.794, 22.006], [3.664, 2.546, 19.469], [1.043, 6.044, 21.716], [-0.099, 3.773, 16.54], [7.444, 7.801, 19.912], [5.012, 5.884, 16.687], [8.511, 2.598, 19.413], [8.779, 4.302, 23.482], [3.575, 9.542, 21.52], [1.042, 2.545, 21.715], [2.551, 0.782, 19.847], [2.205, 7.672, 19.828], [2.563, 2.735, 17.746], [1.756, 9.132, 17.73], [1.006, 4.019, 18.139], [3.848, 0.657, 14.726], [10.074, 9.544, 23.112], [3.661, 6.011, 19.303], [0.724, 7.792, 23.532], [0.718, 0.797, 23.534], [4.824, 2.545, 23.112], [2.349, 4.279, 19.92], [0.722, 4.293, 23.533], [9.789, 7.904, 19.114], [3.531, 7.796, 23.475], [3.181, 9.504, 19.079], [10.073, 2.545, 23.11], [2.912, 2.013, 15.891], [5.271, 1.526, 19.328], [6.045, 0.92, 17.548], [6.298, 9.543, 21.713], [8.821, 6.047, 21.524], [1.176, 1.055, 16.004], [4.031, 6.519, 11.021], [10.14, 9.207, 12.191], [1.98, 9.277, 14.582], [4.826, 4.362, 18.989], [8.925, 5.084, 15.428], [4.926, 4.205, 12.535], [6.702, 4.121, 15.335], [8.647, 6.571, 12.675], [5.779, 8.252, 16.575], [6.096, 1.946, 14.263], [7.886, 0.796, 19.918], [4.562, 1.823, 11.734], [5.942, 8.82, 19.701], [4.944, 5.658, 14.346], [0.872, 7.374, 13.742], [10.338, 5.536, 18.78], [10.199, 1.815, 17.019]]}, "run_times": ["melt and quench of 2 cells with the learned potential PET-MAD, 64 runs (162 atoms): 2,010 to 5,324 s each on 4 vCPUs (AMD EPYC, Intel Xeon).", "r²SCAN relaxation, 127 runs (162 atoms): 122 to 1,111 s each on 16 vCPUs (AMD EPYC, Intel Xeon).", "HSE06 single point, 4 runs (162 atoms): 418 to 564 s each on 16 vCPUs (AMD EPYC)."]}